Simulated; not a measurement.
{"formula": "CdFe2O4", "space_group": "Fd-3m", "property": "relaxed structure and ground state", "method": {"name": "RPBE", "program": "dft", "in_general": "The crystal is relaxed with density functional theory in a plane-wave PAW code, using RPBE, a GGA functional, with spin. DFT starts from a learned potential's guess (PET-MAD or PET-OMat) where that lies near the starting structure, and from the starting structure too where the guess goes far. A few collinear magnetic orders are tried wherever a moment survives, and the relaxation keeps the starting symmetry unless such an order lowers it. All this is at 0 K, for perfectly ordered crystals, without zero-point energy, spin–orbit coupling, a Hubbard U or long-range dispersion forces."}, "values": {"volume_Å3_per_atom": 12.5, "density_g_per_cm3": 5.47, "formation_energy_eV_per_atom": -1.044, "band_gap_eV": 0.65, "least_direct_gap_eV": 0.7, "magnetic_order": "antiferromagnetic", "net_spin_moment_μB_per_formula_unit": 0.0, "largest_atomic_spin_moment_μB": 3.71}, "structure": {"origin_choice": 2, "cell": {"a": 8.879}, "sites": [["Cd", "8a", 0.125, 0.125, 0.125], ["Fe", "16d", 0.5, 0.5, 0.5], ["O", "32e", 0.268, 0.268, 0.268]], "relaxed_in": "RPBE", "starting_structure": "a calculated one from the Materials Project", "before_relaxation": {"space_group": "Fd-3m", "origin_choice": 2, "cell": {"a": 8.736}, "sites": [["Cd", "8a", 0.125, 0.125, 0.125], ["Fe", "16d", 0.5, 0.5, 0.5], ["O", "32e", 0.2672, 0.2672, 0.2672]]}}, "notes_on_the_results": {"notes": ["Relaxed CdFe₂O₄: space group Fd-3m, 14 atoms in the primitive cell, 12.50 Å³ per atom, 5.47 g/cm³", "Neighbours: Cd has 4 O at 2.20 Å [CdO₄ tetrahedron]. Fe has 6 O at 2.07 Å [FeO₆ octahedron, angles 81 to 99°]. O has 3 Fe at 2.07 Å and 1 Cd at 2.20 Å. The shortest Fe–Fe distance is 3.14 Å, Cd–Fe 3.68 Å and Cd–Cd 3.84 Å.", "Formation energy: −1.044 eV per atom, from hcp Cd (space group P6_3/mmc), ferromagnetic bcc Fe (space group Im-3m) and O₂ molecules.", "Magnetism: antiferromagnetic, with no net moment. Spins are opposed in 2/3 of the Fe–Fe pairs at 3.14 Å. The spins form (210) layers 1.0 Å apart, two up and two down. The moments within atomic spheres, whose radii are about 0.4 of each atom's shortest bond and so grow with it, are Fe ±3.71, O ±0.08 μB.", "This is the lowest state found from six collinear starts. On the structure relaxed from parallel spins, rougher runs with fewer k-points give the states these energies in meV per Fe, by the share of Fe–Fe pairs that are opposed: this order (2/3 at 3.15 Å and 1/3 at 5.46 Å), −127; 2/3 at 3.15 Å and 2/3 at 5.46 Å, −117; half at 3.15 Å and half at 5.46 Å, −88; 1/3 at 3.15 Å and 2/3 at 5.46 Å, −82; parallel, 0. With each relaxed and with the full k-points, this state lies 137 meV per Fe below parallel spins. The list leaves out the state without moments, which lies at +910. In the list, the state at 0 is a metal.", "This order strains the crystal by up to 1.0% and shifts atoms by up to 0.01 Å, which is averaged out in the structure above. Before that averaging, Fe has 6 O (4 at 2.06 and 2 at 2.09 Å).", "Band gap (RPBE): 0.65 eV, indirect. The least direct gap is 0.70 eV. That is in the zone of the magnetic cell, which is twice as large as the crystal's primitive cell and folds its bands."]}, "run_times": {"this_calculation": ["RPBE single point, 12 runs: from 5 s (14 atoms, 4×4×4 k-mesh, spin-polarised) to 45 s (28 atoms, 108 k-points, spin-polarised) on 4 vCPUs, summing to 3.4 min.", "RPBE relaxation, 2 runs (14 atoms, 6×6×6 k-mesh): 11 s (6 steps) and 15 s (spin-polarised, 5 steps) on 4 vCPUs.", "RPBE relaxation (28 atoms, 64 k-points, spin-polarised, 5 steps): 20 s on 16 vCPUs (Intel Xeon).", "RPBE single point with band energies, 2 runs (28 atoms, 108 k-points, spin-polarised): 46 s (bands at 13 k-points) and 47 s (bands at 62 k-points) on 16 vCPUs (Intel Xeon).", "Together these used 45 vCPU-minutes."]}}